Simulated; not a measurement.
{"material": "amorphous SiO₂/largely crystalline HfO₂ with an oxide layer of 75% Be and 25% Ti", "family": "dipole layers between amorphous silica and largely crystalline hafnia", "design": {"dopant": "Ti", "codopant": "Be", "share": 75}, "added_cations_1e14_per_cm2": {"Be": 5.44, "Ti": 1.81}, "method": "Learned potentials made this structure. NEP89 quenched the two films, and PET-MAD relaxed them, and then, with every mass set to 25 u, melted the middle of the stack at 5000 K, held it at 3200 K for 4.5 ps, cooled it to 1400 K in 9 ps and then to 100 K, and relaxed it. r²SCAN at 500 eV (PAW, Γ point, dipole correction) then relaxed it for up to 12 steps, towards 0.12 eV/Å. Atoms tagged 0 stayed where the potentials put them, and those tagged 2 moved as one body. The undoped stacks' and crystalline oxides' values were calculated beforehand in the DFT code, with the same PAW files. A threshold shift is the vacuum step of a blank, which is the same stack with a layer of HfO₂, less this stack's.", "check_against_measurements": "This method missed its check: for six elements, differences between mean shifts were 0.32 V off, where 0.25 was allowed and predicting no change gives 0.44. That supports a large change's direction, and not its size. The other quantities are unchecked. No measured shift was compared for Be. Measured with Ti alone, in other stacks: about +0.25 V for 1 nm of its oxide (Maeng et al., Applied Physics Letters 96, 082905, 2010).", "limits": "There is no silicon channel, gate metal or fixed charge, and the layer was put at the interface by hand. The potentials have no explicit long-range electrostatics. PET-MAD's energies favour large dipoles more than r²SCAN's do, so it probably exaggerates differences between layers. The slab's free faces can set its gap. The melt's height is fixed by an assumed volume for each oxide, which the added thickness mostly repeats.", "note": "This is one small glass. Its step scatters from glass to glass by 0.6 to 1.2 V, depending on the layer, so only the mean of many is a prediction. A state's shares are as the DFT code divides it among the atoms, and another division would give other shares.", "zero_of_the_shifts": "The blank only adds HfO₂ to HfO₂, which should shift nothing, yet its vacuum step lies 0.26 ± 0.05 V from that of the stack with no layer, for an unknown cause. So the zero of these shifts is unsure by about that much, and those from the blank were mostly more negative than the measured ones.", "threshold_shift_of_all_cells_V": {"mean": 0.125, "standard_error": 0.074, "cells": 128, "mean_from_the_stack_with_no_layer": 0.389}, "r2SCAN": {"vacuum_step_hafnia_less_silica_eV": -1.988, "slab_gap_eV": 3.663, "highest_filled_state_shares": {"O": 0.95, "Si": 0.03, "Hf": 0.0, "Ti": 0.0, "Be": 0.02}, "lowest_empty_state_shares": {"O": 0.19, "Si": 0.0, "Hf": 0.05, "Ti": 0.75, "Be": 0.0}, "threshold_shift_V": 0.065, "largest_force_left_eV_per_angstrom": 0.081, "dopants": {"Be": {"effective_coordination_number": 3.16, "oxygen_bond_angstrom": 1.569, "share_of_its_oxygens_on_Si": 0.39, "share_of_its_oxygens_on_Hf": 0.72}, "Ti": {"effective_coordination_number": 4.68, "oxygen_bond_angstrom": 1.917, "share_of_its_oxygens_on_Si": 0.09, "share_of_its_oxygens_on_Hf": 1.0}}, "Si_O_Si_bridges": 43, "oxygens_on_one_Si": 10, "O_O_bonds": 0}, "structure_from_the_learned_potentials": {"cell_angstrom": [10.5, 10.5, 28.0], "elements": "O O O O O Si O Si O O O O Si O Si O Si O Si O O O O Si O Si Si Si O Si O O O Si O Si Si O Si Si O O Si O O Si O Si O O O O O O O Si Si O O O O Si O O O O O O Si O O Si O O O O Hf O Hf Hf Hf Hf O O O O O O O Hf O O O O O O Hf O Hf Hf O O O O O O Hf O O O O Hf O Hf O O O Hf O Hf O O O O Hf O O O O O Hf Hf Hf O O Hf Hf O O Hf O Hf Hf Hf Ti Ti O O O O Be O Be Be O Be O O Be O Be O", "tags": "111010001010100110011111111010010001111111010010001100111010000001000010112111222221212221211121221211112122112121212222221122122212111112112112111111111111111111", "positions_angstrom": [[4.407, 2.069, 10.274], [2.423, 7.942, 10.19], [2.736, 6.379, 12.264], [7.817, 4.798, 8.111], [0.287, 3.975, 12.25], [1.522, 1.25, 6.36], [5.402, 3.393, 7.854], [4.64, 0.647, 6.491], [7.752, 7.778, 15.793], [2.52, 8.545, 5.54], [4.165, 4.769, 9.846], [1.077, 5.396, 6.841], [4.471, 0.568, 9.61], [9.558, 6.74, 8.072], [8.636, 4.002, 6.954], [9.458, 0.988, 9.36], [2.602, 7.959, 11.862], [3.071, 0.876, 6.246], [10.462, 2.067, 8.713], [6.633, 8.295, 12.076], [0.228, 8.015, 17.534], [7.426, 6.29, 10.06], [4.008, 8.597, 12.279], [0.466, 4.336, 10.658], [9.493, 1.751, 11.949], [10.347, 9.058, 12.741], [6.538, 9.896, 11.752], [1.106, 8.886, 6.257], [9.253, 7.918, 12.775], [4.436, 5.568, 5.859], [0.708, 10.421, 5.797], [0.606, 2.893, 9.925], [4.964, 9.688, 5.857], [10.241, 6.297, 6.652], [1.336, 2.779, 5.754], [6.239, 1.518, 13.837], [3.294, 5.276, 11.183], [7.834, 10.453, 11.022], [4.926, 3.073, 11.461], [9.308, 0.531, 10.903], [1.835, 5.1, 10.408], [9.694, 5.111, 10.047], [2.011, 4.146, 6.387], [10.334, 9.879, 11.328], [1.316, 8.785, 7.884], [4.153, 4.334, 8.338], [3.74, 3.998, 12.115], [5.995, 3.208, 6.329], [0.04, 7.7, 5.874], [4.352, 5.691, 7.479], [1.382, 8.537, 12.756], [9.979, 10.084, 14.027], [7.597, 3.036, 6.224], [9.241, 5.176, 5.985], [3.075, 10.259, 9.401], [0.216, 2.427, 12.773], [6.602, 5.538, 11.308], [9.753, 3.099, 7.696], [5.122, 6.259, 11.474], [5.626, 4.54, 5.465], [3.855, 8.33, 7.779], [4.02, 8.399, 6.149], [4.667, 7.1, 5.413], [5.421, 1.825, 5.725], [1.115, 1.322, 7.905], [5.396, 10.23, 10.652], [2.792, 3.655, 7.74], [5.012, 0.698, 8.075], [2.661, 8.774, 8.801], [3.067, 4.83, 5.345], [6.292, 3.936, 11.139], [8.626, 5.834, 9.04], [5.731, 2.987, 18.543], [7.517, 2.924, 16.696], [2.229, 2.018, 22.654], [2.173, 5.647, 18.928], [4.258, 9.559, 18.297], [5.681, 5.521, 18.992], [7.479, 8.416, 22.227], [2.227, 5.829, 21.132], [0.478, 8.417, 22.23], [0.479, 3.165, 22.229], [7.479, 6.942, 20.839], [3.62, 3.343, 16.703], [0.478, 9.667, 20.645], [0.177, 5.544, 17.041], [0.479, 1.694, 20.839], [5.729, 7.27, 22.653], [0.479, 4.417, 20.647], [7.551, 4.244, 15.084], [9.226, 9.71, 22.6], [0.724, 3.16, 16.728], [4.109, 0.98, 17.52], [0.289, 0.526, 16.784], [9.227, 2.018, 22.653], [4.044, 5.849, 17.098], [3.979, 8.415, 22.23], [7.477, 1.693, 20.839], [6.176, 1.459, 17.188], [5.728, 5.829, 21.131], [5.648, 4.658, 14.762], [7.716, 0.179, 16.339], [9.09, 5.743, 19.013], [5.108, 9.728, 16.284], [2.228, 7.269, 22.655], [2.226, 3.508, 14.489], [5.727, 0.58, 21.129], [9.228, 7.268, 22.655], [6.255, 0.062, 18.729], [2.762, 8.482, 17.7], [3.976, 4.415, 20.648], [2.17, 1.708, 17.193], [7.478, 9.666, 20.643], [1.951, 6.743, 17.255], [3.976, 9.665, 20.646], [5.391, 1.495, 15.244], [2.226, 9.71, 22.603], [2.227, 0.58, 21.13], [0.478, 6.943, 20.84], [9.228, 0.581, 21.128], [5.728, 2.019, 22.654], [5.727, 4.461, 22.605], [5.554, 8.014, 17.995], [7.616, 2.303, 14.206], [7.478, 3.165, 22.23], [3.978, 1.693, 20.84], [9.213, 3.142, 18.771], [3.978, 6.942, 20.843], [7.476, 4.416, 20.646], [2.225, 4.46, 22.606], [7.521, 4.147, 18.505], [9.228, 5.83, 21.13], [0.308, 9.821, 18.443], [9.132, 0.168, 19.068], [8.096, 8.526, 18.167], [3.728, 4.634, 15.216], [3.982, 4.181, 18.532], [9.228, 4.459, 22.603], [2.03, 0.327, 18.85], [8.969, 6.884, 17.295], [5.729, 9.711, 22.602], [9.401, 0.882, 15.3], [0.371, 4.128, 18.571], [3.978, 3.165, 22.231], [0.596, 4.363, 15.302], [6.862, 8.942, 16.715], [5.279, 2.171, 12.752], [2.036, 5.833, 15.427], [1.583, 1.609, 12.829], [6.5, 0.03, 13.267], [7.755, 9.804, 19.096], [9.45, 4.941, 14.855], [5.174, 7.695, 12.014], [4.217, 0.491, 15.7], [7.584, 5.396, 16.886], [5.221, 6.544, 17.923], [2.207, 3.065, 18.808], [2.781, 1.011, 15.317], [7.899, 7.348, 12.588], [7.46, 5.846, 12.654], [2.301, 1.931, 14.122], [10.267, 2.503, 14.397]]}, "structure_after_r2SCAN": {"cell_angstrom": [10.5, 10.5, 28.0], "elements": "O O O O O Si O Si O O O O Si O Si O Si O Si O O O O Si O Si Si Si O Si O O O Si O Si Si O Si Si O O Si O O Si O Si O O O O O O O Si Si O O O O Si O O O O O O Si O O Si O O O O Hf O Hf Hf Hf Hf O O O O O O O Hf O O O O O O Hf O Hf Hf O O O O O O Hf O O O O Hf O Hf O O O Hf O Hf O O O O Hf O O O O O Hf Hf Hf O O Hf Hf O O Hf O Hf Hf Hf Ti Ti O O O O Be O Be Be O Be O O Be O Be O", "tags": "111010001010100110011111111010010001111111010010001100111010000001000010112111222221212221211121221211112122112121212222221122122212111112112112111111111111111111", "positions_angstrom": [[4.299, 2.109, 10.147], [2.46, 7.92, 10.19], [2.752, 6.377, 12.283], [7.817, 4.798, 8.111], [0.205, 3.945, 12.171], [1.522, 1.25, 6.36], [5.402, 3.393, 7.854], [4.64, 0.647, 6.491], [7.568, 7.799, 15.315], [2.52, 8.545, 5.54], [4.162, 4.707, 9.864], [1.077, 5.396, 6.841], [4.418, 0.578, 9.576], [9.558, 6.74, 8.072], [8.636, 4.002, 6.954], [9.449, 0.946, 9.247], [2.596, 7.962, 11.86], [3.071, 0.876, 6.246], [10.462, 2.067, 8.713], [6.607, 8.245, 12.027], [0.091, 8.064, 17.021], [7.432, 6.295, 10.07], [3.997, 8.587, 12.306], [0.471, 4.348, 10.614], [9.363, 1.669, 11.77], [10.308, 9.009, 12.628], [6.543, 9.835, 11.621], [1.106, 8.886, 6.257], [9.258, 7.824, 12.674], [4.436, 5.568, 5.859], [0.708, 10.421, 5.797], [0.611, 2.893, 9.914], [4.964, 9.688, 5.857], [10.241, 6.297, 6.652], [1.336, 2.779, 5.754], [6.222, 1.512, 13.583], [3.309, 5.304, 11.178], [7.825, 10.245, 10.783], [4.883, 3.097, 11.311], [9.266, 0.415, 10.749], [1.845, 5.119, 10.416], [9.7, 5.121, 10.026], [2.011, 4.146, 6.387], [10.319, 9.793, 11.196], [1.316, 8.785, 7.884], [4.153, 4.334, 8.338], [3.768, 4.026, 12.126], [5.995, 3.208, 6.329], [0.04, 7.7, 5.874], [4.352, 5.691, 7.479], [1.352, 8.519, 12.726], [9.878, 10.06, 13.845], [7.597, 3.036, 6.224], [9.241, 5.176, 5.985], [3.03, 10.264, 9.39], [0.11, 2.35, 12.554], [6.575, 5.532, 11.265], [9.753, 3.099, 7.696], [5.087, 6.258, 11.422], [5.626, 4.54, 5.465], [3.855, 8.33, 7.779], [4.02, 8.399, 6.149], [4.667, 7.1, 5.413], [5.421, 1.825, 5.725], [1.115, 1.322, 7.905], [5.344, 10.237, 10.616], [2.792, 3.655, 7.74], [5.012, 0.698, 8.075], [2.661, 8.774, 8.801], [3.067, 4.83, 5.345], [6.282, 3.938, 11.064], [8.626, 5.834, 9.04], [5.638, 3.046, 18.172], [7.442, 2.95, 16.32], [2.154, 2.039, 22.207], [2.073, 5.7, 18.482], [4.116, 9.59, 17.904], [5.591, 5.574, 18.54], [7.404, 8.437, 21.78], [2.152, 5.851, 20.685], [0.403, 8.438, 21.783], [0.404, 3.186, 21.782], [7.404, 6.964, 20.392], [3.561, 3.372, 16.276], [0.403, 9.688, 20.198], [0.095, 5.598, 16.614], [0.404, 1.715, 20.393], [5.654, 7.292, 22.206], [0.404, 4.438, 20.2], [7.453, 4.327, 14.646], [9.151, 9.731, 22.154], [0.668, 3.217, 16.35], [4.035, 1.005, 17.122], [0.228, 0.592, 16.445], [9.152, 2.039, 22.206], [3.926, 5.906, 16.64], [3.904, 8.437, 21.784], [7.402, 1.714, 20.392], [6.084, 1.524, 16.859], [5.652, 5.85, 20.684], [5.538, 4.632, 14.391], [7.568, 0.184, 15.998], [8.998, 5.796, 18.557], [4.932, 9.686, 15.859], [2.153, 7.29, 22.209], [2.115, 3.422, 14.137], [5.652, 0.601, 20.682], [9.153, 7.29, 22.208], [6.144, 0.075, 18.342], [2.546, 8.537, 17.406], [3.901, 4.436, 20.201], [2.104, 1.762, 16.8], [7.403, 9.688, 20.197], [1.845, 6.778, 16.796], [3.901, 9.687, 20.199], [5.325, 1.505, 14.938], [2.151, 9.732, 22.157], [2.152, 0.602, 20.683], [0.403, 6.965, 20.394], [9.153, 0.602, 20.681], [5.653, 2.041, 22.207], [5.652, 4.482, 22.159], [5.381, 8.046, 17.598], [7.561, 2.361, 13.877], [7.403, 3.186, 21.783], [3.903, 1.714, 20.394], [9.136, 3.194, 18.358], [3.903, 6.963, 20.396], [7.401, 4.438, 20.2], [2.15, 4.481, 22.16], [7.441, 4.195, 18.065], [9.153, 5.851, 20.684], [0.299, 9.81, 18.019], [9.076, 0.106, 18.617], [7.918, 8.501, 17.716], [3.599, 4.625, 14.719], [3.89, 4.238, 18.078], [9.152, 4.48, 22.156], [1.988, 0.38, 18.458], [8.85, 6.928, 16.826], [5.654, 9.732, 22.156], [9.272, 0.906, 15.06], [0.287, 4.183, 18.137], [3.903, 3.186, 21.784], [0.502, 4.386, 14.892], [6.681, 8.951, 16.279], [5.235, 2.048, 12.47], [1.926, 5.82, 14.978], [1.463, 1.517, 12.515], [6.602, 0.019, 13.1], [7.668, 9.796, 18.647], [9.37, 4.983, 14.486], [5.15, 7.682, 12.01], [4.137, 0.498, 15.356], [7.479, 5.435, 16.436], [5.096, 6.578, 17.474], [2.147, 3.114, 18.402], [2.709, 0.974, 14.948], [7.87, 7.32, 12.591], [7.398, 5.797, 12.656], [2.221, 1.867, 13.775], [10.172, 2.464, 14.155]]}, "run_times": ["melt and quench of 2 cells with the learned potential PET-MAD, 64 runs (162 atoms): 3,351 to 7,059 s each on 4 vCPUs (AMD EPYC).", "r²SCAN relaxation, 128 runs (162 atoms): 124 to 1,234 s each on 16 vCPUs (AMD EPYC, Intel Xeon).", "HSE06 single point, 4 runs (162 atoms): 381 to 1,154 s each on 16 vCPUs (AMD EPYC, Intel Xeon)."]}